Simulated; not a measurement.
{"formula": "C24H30Fe4O14", "space_group": "P-1", "property": "orbital make-up of the electronic states", "method": {"name": "r²SCAN+rVV10, with Löwdin's projections of the states", "program": "our DFT code", "known_error": "In our tests on 61 crystals, our DFT code and VASP agreed within 0.05 eV on a centre and 1 point on a share nine times in ten, but another choice of orbitals often changes a share by 10 to 60% of itself, and typically moves a centre by 0.1 eV, or by 0.3 for an early metal's d and 0.7 for a metal's p."}, "notes": ["Our DFT code projects the states on free atoms' orbitals, made orthogonal by Löwdin's method, and our own script averages over energy, so counts and shares are approximate.", "A shell's centre is the mean energy of the middle 80% of its filled states, over all its element's atoms, and its marks are the means around their 10% and 90% points. Its count includes its share of the bonds, so a formally empty shell has one too.", "Energies are from the valence-band top, and states are counted down to −12 eV. A shell may have gaps between its marks, so its centre is a mean and needn't be a level. Weight in a distant band can pull a mark far out, and the centre too.", "The shares of the highest filled and the lowest empty state are means over any states that are degenerate with them. Those within 0.3 eV can differ, since a flatter band nearby can outweigh that state.", "The rest of the states lies in shells that aren't named, such as most elements' outer s, or in no orbital, as between the atoms. Most metals' empty p shells aren't projected on, so their neighbours' counts and shares take in part of that weight.", "The remaining notes are on the crystal's structure and ground state.", "Without a U, the gap in r²SCAN+rVV10 of a compound with moments on an open d shell can be several times too narrow.", "r²SCAN+rVV10 can choose the wrong magnetic order, or give one to a crystal that really has none."], "caution": "Some of these results are doubtful; see the notes after them.", "values": {"filled_shells": {"Fe 3d": {"electrons_per_atom": 6.0, "centre_eV": -4.01, "lower_mark_eV": -6.9, "upper_mark_eV": -0.9}, "H 1s": {"electrons_per_atom": 0.7, "centre_eV": -6.17, "lower_mark_eV": -10.7, "upper_mark_eV": -3.6}, "C 2p": {"electrons_per_atom": 2.6, "centre_eV": -6.23, "lower_mark_eV": -9.7, "upper_mark_eV": -3.5}, "O 2p": {"electrons_per_atom": 4.8, "centre_eV": -5.26, "lower_mark_eV": -9.2, "upper_mark_eV": -2.5}}, "shares_within_0.3_eV_of_the_valence_band_top_percent": {"Fe 3d": 87, "O 2p": 9, "C 2p": 1, "the rest": 2}, "shares_within_0.3_eV_of_the_conduction_band_bottom_percent": {"Fe 3d": 90, "O 2p": 6, "C 2p": 3, "the rest": 1}, "shares_of_the_highest_filled_state_percent": {"Fe 3d": 86, "O 2p": 11, "C 2p": 1, "the rest": 2}, "shares_of_the_lowest_empty_state_percent": {"Fe 3d": 91, "O 2p": 4, "C 2p": 3, "the rest": 1}}, "structure": {"cell": {"a": 4.968, "b": 11.872, "c": 12.373, "alpha": 61.89, "beta": 86.18, "gamma": 91.61}, "sites": [["Fe", "2i", 0.0217, 0.1393, 0.3913], ["Fe", "2i", 0.4324, 0.9876, 0.6252], ["H", "2i", 0.1035, 0.8037, 0.1882], ["H", "2i", 0.0983, 0.8034, 0.9859], ["H", "2i", 0.1215, 0.4212, 0.543], ["H", "2i", 0.1309, 0.4808, 0.9471], ["H", "2i", 0.2164, 0.1582, 0.9699], ["H", "2i", 0.2296, 0.0315, 0.8492], ["H", "2i", 0.2863, 0.491, 0.3282], ["H", "2i", 0.3062, 0.6575, 0.3973], ["H", "2i", 0.2896, 0.4183, 0.1659], ["H", "2i", 0.3386, 0.9208, 0.0768], ["H", "2i", 0.3222, 0.4339, 0.8527], ["H", "2i", 0.3299, 0.2753, 0.0755], ["H", "2i", 0.3441, 0.656, -0.006], ["H", "2i", 0.3834, 0.5498, 0.6291], ["H", "2i", 0.4211, 0.315, 0.7114], ["C", "2i", -0.0028, 0.8758, 1.0013], ["C", "2i", 0.0151, 0.0026, 0.8798], ["C", "2i", 0.1045, 0.0244, 0.215], ["C", "2i", 0.122, 0.8938, 0.1018], ["C", "2i", 0.2546, 0.2611, 0.5283], ["C", "2i", 0.3158, 0.3889, 0.5245], ["C", "2i", 0.337, 0.4662, 0.9217], ["C", "2i", 0.392, 0.7019, 0.7627], ["C", "2i", 0.4306, 0.4859, 0.3931], ["C", "2i", 0.4569, 0.3645, 0.0341], ["C", "2i", 0.4924, 0.6179, 0.3819], ["C", "2i", 0.4922, 0.4079, 0.1322], ["O", "2i", 0.0566, 0.9309, 0.7307], ["O", "2i", 0.0704, 0.2567, 0.4644], ["O", "2i", 0.1469, 0.6991, 0.7459], ["O", "2i", 0.2463, 0.9896, 0.487], ["O", "2i", 0.3473, 0.0106, 0.2327], ["O", "2i", 0.3933, 0.1696, 0.5916], ["O", "2i", 0.4459, 0.1993, 0.3019]], "relaxed_in": "r²SCAN+rVV10", "starting_structure": "a measured one from the Crystallography Open Database"}, "ground_state": {"method": "r²SCAN+rVV10", "program": "our DFT code", "energy_above_hull_meV_per_atom": 104, "magnetic_order": "antiferromagnetic"}, "notes_on_the_results": {"notes": ["What a shell has below the lowest energy that is counted, as in the 2s bands of N, O and F, is left out, so its count can be short. That limit may run through a band here, so the marks and centres of H 1s may depend on it."]}, "run_times": {"this_property": ["Our DFT code, r²SCAN+rVV10 single point with density of states (72 atoms, 54 k-points, 330-point k-mesh for the density of states, spin-polarised): 18 min on 16 vCPUs (AMD EPYC)."]}}